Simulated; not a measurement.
{"formula": "CdZnO2", "space_group": "Pmn2_1", "property": "relaxed structure and formation energy", "method": {"name": "r²SCAN", "program": "dft", "known_error": "On oxides and halides in our tests, it missed measured formation enthalpies by 0.07 eV per atom and volumes by 1% on average. Its competing phases and elements may have used any of our builds. Put on one zero, their energies agreed within 0.13 meV per atom in nine of ten, but about one magnetic run in fifty ended in another state."}, "notes": ["A learned potential took the relaxation's first steps, and DFT finished it. No distortion of lower symmetry was looked for, except any that an order of spins or orbitals brings, so the crystal may be unstable against one.", "The hull is built from a list of measured and predicted phases of these elements, in the same method. Most of those were relaxed by a learned potential and then loosely by DFT, which in a few left the potential's cell as it was.", "A label such as O1 counts that element's sites, in the structure's order.", "The formation energy is relative to hcp Cd, hcp Zn and O₂ molecules.", "The gap of an oxide of Zn, Cd, In or tetravalent Sn in r²SCAN is often half the real one."], "caution": "Some of these results are doubtful; see the notes after them.", "structure": {"cell": {"a": 3.366, "b": 6.925, "c": 4.734}, "sites": [["Cd", "2a", 0, 0.1399, 0], ["Zn", "2a", 0, 0.6143, 0.0076], ["O", "2a", 0, 0.3991, 0.7321], ["O", "2a", 0, 0.8571, 0.7968]], "relaxed_in": "r²SCAN", "before_relaxation": {"source": "a calculated one from the Alexandria database", "space_group": "Pmn2_1", "cell": {"a": 3.427, "b": 7.014, "c": 4.832}, "sites": [["Cd", "2a", 0, 0.1389, 0], ["Zn", "2a", 0, 0.6143, 0.0057], ["O", "2a", 0, 0.398, 0.7307], ["O", "2a", 0, 0.8569, 0.7928]]}}, "values": {"formation_energy_eV_per_atom": -1.38, "energy_above_hull_meV_per_atom": 66, "cohesive_energy_eV_per_atom": 3.44, "band_gap_eV": 0.38, "gap_is_direct": true, "least_direct_gap_eV": 0.38, "density_g_per_cm3": 6.31, "volume_Å3_per_atom": 13.79, "magnetic_order": "none", "dimensions_of_bonding": 3, "is_polar": true, "nearest_neighbours_Å": {"Zn–O": 1.96, "Cd–O": 2.18}, "neighbours": {"Cd": "4 O (1 at 2.18, 2 at 2.19 and 1 at 2.20 Å) [CdO₄ tetrahedron, angles 100 to 119°]", "Zn": "4 O (1 at 1.96, 1 at 1.98 and 2 at 1.99 Å) [ZnO₄ tetrahedron, angles 108 to 115°]", "O1": "3 Zn (1 at 1.98 and 2 at 1.99 Å) and 1 Cd at 2.20 Å", "O2": "1 Zn at 1.96 Å and 3 Cd (1 at 2.18 and 2 at 2.19 Å)"}, "shortest_distances_of_other_pairs_Å": {"Cd–Zn": 3.29, "Zn–Zn": 3.31, "Cd–Cd": 3.37}, "lowest_mixture_of_other_formulas": [{"formula": "CdO", "space_group": "Fm-3m", "share_of_atoms": 0.5, "formation_energy_eV_per_atom": -1.257, "structure_is_from": "the Materials Project"}, {"formula": "ZnO", "space_group": "P6_3mc", "share_of_atoms": 0.5, "formation_energy_eV_per_atom": -1.636, "structure_is_from": "the Materials Project"}], "energy_above_that_mixture_meV_per_atom": 66}, "notes_on_the_results": {"notes": ["With a gap as narrow as this crystal's, r²SCAN can put the wrong valley lowest, as it does in Ge.", "Through its 4 O, Cd shares corners with 6 Cd (Cd–O–Cd 100 to 106°) and 6 Zn. Through its 4 O, Zn shares corners with 6 Cd and 6 Zn (Zn–O–Zn 113 to 115°).", "Another structure of this formula, one from Alexandria in space group Pna2_1, lies 25 meV per atom below the crystal. That structure has a formation energy of −1.405 eV per atom and 13.8 Å³ per atom, and is listed with 16 atoms in its primitive cell. On its own mesh of k-points, that structure's gap is 0.5 eV in r²SCAN (a full calculation, which looks between those k-points, may find it up to 1 eV narrower, or closed).", "No moments survive from a start with parallel spins.", "The band gap is direct, at Γ."]}, "run_times": {"relaxation_and_ground_state": ["The learned potential PET-MAD, first guess at the structure, which DFT may not use (8 atoms): 13 s on 4 vCPUs (AMD EPYC).", "r²SCAN single point, 5 runs (8 atoms): from 7 s (108 k-points, light settings) to 13 s (384 k-points) on 4 vCPUs (AMD EPYC), summing to 53 s.", "r²SCAN relaxation (8 atoms, 168 k-points, 4 steps): 16 s on 4 vCPUs (AMD EPYC).", "r²SCAN single point with band energies, 2 runs (8 atoms, 210 k-points): 8 s (bands at 4 k-points) and 18 s (bands at 204 k-points) on 4 vCPUs (AMD EPYC).", "Together these used 7.2 vCPU-minutes."]}}